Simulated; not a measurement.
{"formula": "Fr3IrF6", "space_group": "C2/m", "property": "spin–orbit splittings at the band edges", "method": {"name": "r²SCAN with spin–orbit coupling", "program": "dft", "known_error": "In our tests on 11 semiconductors with no atom heavier than tellurium, r²SCAN's split-off energies were typically 5% under the measured ones (in Carrier and Wei, arXiv:cond-mat/0403409), while its gaps are usually too narrow, and its spin splittings have had only one test against measurement (Sakano et al., arXiv:1205.3005)."}, "notes": ["The bands, and so the gap, were made self-consistent with spin–orbit coupling, with no atom moved.", "The crystal has an inversion, which with time reversal keeps every level twofold, so no band's spins are split.", "Coordinates of k are in the reciprocal axes of the conventional cell.", "The remaining notes are on the crystal's structure and ground state.", "Nearly all the compounds of Fr from which the hull is built are copies of like elements' compounds, so a missing competing phase is likelier than usual.", "In our tests on compounds of Rh, Ir, Pd, Pt or Au with oxygen or a halogen, the gap in r²SCAN was typically 30 to 50% narrower than HSE06's, which may itself be too wide.", "With spin–orbit coupling a gap in r²SCAN is usually too narrow, so it needn't be nearer the real one than the gap without."], "caution": "The crystal's structure or ground state is in some doubt; see the notes after the results.", "values": {"r²SCAN_gap_without_the_coupling_eV": 2.83, "r²SCAN_gap_with_the_coupling_eV": 2.42, "valence_top_at": "zone-boundary point k = (1, 0, −0.5)", "conduction_bottom_at": "Γ", "valence_split_off_energy_eV": 0.75, "valence_spin_splitting_meV": 0, "valence_spin_splitting_coefficient_α_eV_Å": 0, "conduction_spin_splitting_meV": 0, "conduction_spin_splitting_coefficient_α_eV_Å": 0}, "structure": {"cell": {"a": 11.642, "b": 6.651, "c": 7.079, "beta": 123.76}, "sites": [["Fr", "2a", 0, 0, 0], ["Fr", "4i", 0.2395, 0, 0.7335], ["Ir", "2d", 0, 0.5, 0.5], ["F", "4i", 0.2998, 0, 0.2348], ["F", "8j", 0.0387, 0.2863, 0.3394]], "relaxed_in": "r²SCAN", "starting_structure": "a guess, made by putting other elements into another crystal's structure, with its cell estimated from like compounds, by learned potentials and a fit to DFT's volumes"}, "ground_state": {"method": "r²SCAN", "program": "dft", "energy_above_hull_meV_per_atom": 11, "magnetic_order": "none"}, "notes_on_the_results": {"notes": ["Without the coupling, the valence edge at the zone-boundary point k = (1, 0, −0.5) has three levels within 87 meV. With it, the second pair of levels there lies 721 meV lower than the first, and the third 783 meV lower. That fits one threefold level which the crystal field has split, with a split-off energy of 750 meV, though the levels' orbitals weren't examined. The coupling has the reverse of its sign in p orbitals, so papers often give this energy a minus sign.", "Without the coupling, the conduction edge at Γ has three levels within 256 meV. With it, the second pair of levels there lies 327 meV higher than the first, and the third 343 meV higher. The closest fit to one threefold level has a split-off energy of 183 meV. That doesn't count as a value, since the fit misses one of the levels by 47 meV.", "The remaining notes are on the crystal's structure and ground state.", "Started from a learned potential's guess instead, DFT relaxes the crystal into another form, with space group R-3m and 23.65 Å³ per atom, which is 3 meV per atom lower."]}, "run_times": {"this_property": ["r²SCAN+SOC single point with band energies (10 atoms, 48 k-points, with a search for the band edges over many further k-points): 3.7 min on 16 vCPUs (Intel Xeon)."]}}